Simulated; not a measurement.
{"formula": "CaZn", "space_group": "Pnma", "property": "relaxed structure and formation energy", "method": {"name": "r²SCAN", "program": "dft", "known_error": "On alloys and other crystals with few anions or none in our tests, it missed measured formation enthalpies by 0.05 eV per atom and volumes by 1.5% on average. Its competing phases and elements may have used any of our builds. Put on one zero, their energies agreed within 0.13 meV per atom in nine of ten, but about one magnetic run in fifty ended in another state."}, "notes": ["The hull is built from a list of measured and predicted phases of these elements, in the same method. Most of those were relaxed by a learned potential and then loosely by DFT, which in a few left the potential's cell as it was.", "The states at the Fermi level are averaged over about 0.1 eV.", "The formation energy is relative to fcc Ca and hcp Zn."], "caution": "Some of these results are doubtful; see the notes after them.", "values": {"formation_energy_eV_per_atom": -0.251, "energy_above_hull_meV_per_atom": 0, "cohesive_energy_eV_per_atom": 2.03, "band_gap_eV": 0.0, "states_at_fermi_level_per_eV_per_atom": 0.67, "unenhanced_sommerfeld_coefficient_mJ_per_K2_per_mol_of_atoms": 1.58, "density_g_per_cm3": 3.33, "volume_Å3_per_atom": 26.27, "magnetic_order": "none", "dimensions_of_bonding": 3, "is_polar": false, "nearest_neighbours_Å": {"Zn–Zn": 2.57, "Ca–Zn": 3.08}, "neighbours": {"Ca": "7 Zn at 3.08 to 3.28 Å and 6 Ca at 3.87 Å", "Zn": "2 Zn at 2.57 Å (120° apart) and 7 Ca at 3.08 to 3.28 Å"}, "lowest_mixture_of_other_formulas": [{"formula": "Ca5Zn3", "space_group": "I4/mcm", "share_of_atoms": 0.571, "formation_energy_eV_per_atom": -0.191, "structure_is_from": "the Materials Project"}, {"formula": "CaZn2", "space_group": "Imma", "share_of_atoms": 0.429, "formation_energy_eV_per_atom": -0.318, "structure_is_from": "the Materials Project"}], "energy_above_that_mixture_meV_per_atom": -6}, "measured": ["Measured on CaZn (CrB type, Cmcm): density 3.23 g/cm³ (X-ray density, X-ray diffraction)."], "structure": {"cell": {"a": 7.982, "b": 4.447, "c": 5.92}, "sites": [["Ca", "4c", 0.1785, 0.25, 0.118], ["Zn", "4c", 0.0282, 0.25, 0.6026]], "relaxed_in": "r²SCAN", "before_relaxation": {"source": "a calculated one from the Open Quantum Materials Database", "space_group": "Pnma", "cell": {"a": 6.507, "b": 4.872, "c": 6.183}, "sites": [["Ca", "4c", 0.1624, 0.25, 0.1322], ["Zn", "4c", 0.0473, 0.25, 0.6196]]}}, "notes_on_the_results": {"notes": ["DFT reaches this structure both by itself and after a learned potential has taken the relaxation's first steps. No distortion of lower symmetry was looked for, except any that an order of spins or orbitals brings, so the crystal may be unstable against one.", "The crystal's relaxation moved far from the starting structure.", "Another structure of this formula, one from the Materials Project in space group Cmcm, lies 3 meV per atom above the crystal, which counts as a tie, and has nearly the same volume.", "No lower state came from starting with parallel or opposed spins."]}, "run_times": {"relaxation_and_ground_state": ["The learned potential PET-MAD, first guess at the structure, which DFT may not use (8 atoms): 14 s on 4 vCPUs (AMD EPYC).", "r²SCAN single point, 11 runs (8 atoms): from 11 s (160 k-points, light settings) to 46 s (48 k-points, spin-polarised) on 4 vCPUs (Intel Xeon), summing to 5.0 min.", "r²SCAN single point, 2 runs (16 atoms, 105 k-points, spin-polarised, light settings): 8 to 10 s each on 16 vCPUs (AMD EPYC).", "r²SCAN relaxation (8 atoms, 200 k-points, 7 steps): 21 s on 16 vCPUs (Intel Xeon).", "r²SCAN relaxation, 2 runs (8 atoms, 72 k-points): 10 s (3 steps) and 23 s (11 steps) on 4 vCPUs (Intel Xeon).", "r²SCAN single point with band energies (8 atoms, 210 k-points, bands at 180 k-points): 8 s on 16 vCPUs (Intel Xeon).", "Together these used 36 vCPU-minutes."]}}